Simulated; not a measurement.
{"formula": "Rb2TeO3", "space_group": "C2/m", "property": "effective masses", "method": {"name": "r²SCAN without spin–orbit coupling or phonons, as the bare bands' conductivity masses, averaged over each edge's carriers at 300 K", "program": "The DFT code and BoltzTraP2 26.3.1", "known_error": "We have no test on bands as narrow as its holes', whose masses depend strongly on the functional, and whose real carriers often hop as small polarons, while in our tests the electrons' masses of 12 semiconductors were 8% off HSE06's."}, "notes": ["A carrier's mass is the harmonic mean over directions.", "The distance to the next band is the least at one k-point, among the states within 0.1 eV of the edge.", "Coordinates of k are in the reciprocal axes of the conventional cell.", "The remaining notes are on the crystal's structure and ground state.", "A real form can lie above another if it is made at high pressure or temperature. DFT can also misrank two forms, as r²SCAN puts rutile above anatase, and hcp Co above bcc.", "The gap in r²SCAN is typically 20 to 30% too narrow, by our tests."], "caution": "The crystal's structure or ground state is in some doubt; see the notes after the results.", "values": {"electron_mass_mₑ": 1.4, "electron_masses_by_direction_mₑ": {"at 2° from the normal to the bc plane": 0.92, "along b": 1.3, "at 2° from c": 2.8}, "electron_density_of_states_mass_mₑ": 2.2, "effective_density_of_conduction_states_at_300_K_per_cm3": 7.9e+19, "conduction_bottom_at": "near k = (0, 0.58, 0)", "distance_to_the_next_conduction_band_eV": 0.56, "hole_mass_mₑ": 6.0, "hole_masses_by_direction_mₑ": {"at 15° from the normal to the ab plane": 3.2, "at 15° from a": 8.0, "along b": 16}, "hole_density_of_states_mass_mₑ": 9.9, "effective_density_of_valence_states_at_300_K_per_cm3": 7.8e+20, "valence_top_at": "zone-boundary point k = (0.5, 0.5, −0.5)", "distance_to_the_next_valence_band_eV": 0.05}, "structure": {"cell": {"a": 11.636, "b": 6.448, "c": 7.506, "beta": 93.78}, "sites": [["Rb", "2a", 0, 0, 0], ["Rb", "2c", 0, 0, 0.5], ["Rb", "4i", 0.3187, 0, 0.3663], ["Te", "4i", 0.3353, 0, 0.8452], ["O", "4i", 0.1822, 0, 0.7594], ["O", "8j", 0.1095, 0.2775, 0.2812]], "relaxed_in": "r²SCAN", "starting_structure": "a calculated one from the Materials Project"}, "ground_state": {"method": "r²SCAN", "program": "dft", "energy_above_hull_meV_per_atom": 11, "magnetic_order": "none"}, "notes_on_the_results": {"notes": ["The remaining notes are on the crystal's structure and ground state.", "The crystal lies 11 meV per atom above another structure of this formula, one built by analogy with a form of K₂TeO₃, in space group P-3."]}, "run_times": {"this_property": ["r²SCAN single point with band energies, 5 runs (12 atoms, 36 k-points): from 10 s (bands at 69 k-points) to 14 s (bands at 320 k-points) on 16 vCPUs (AMD EPYC), summing to 58 s.", "BoltzTraP2, band interpolation and Boltzmann transport (12 atoms, 6 bands, 572 irreducible k-points): 9 s on 4 vCPUs (AMD EPYC).", "Together these used 16 vCPU-minutes."]}}